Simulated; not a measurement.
{"formula": "C12H12Br2CdN2O2", "space_group": "P-1", "property": "doping limits", "method": {"name": "r²SCAN+rVV10 supercells of the charged native defects, at one k-point, corrected for their size, and set against HSE06's band edges", "program": "VASP 6.6.1, with our DFT code for the band edges and the permittivity, and pydefect 0.10.1 for the correction", "known_error": "Where two crystals' limits differed by 0.75 eV or more, the one with the lower value had reached the higher measured carrier density in 26 of 26 p-type pairs, mostly against three oxides, and 36 of 47 n-type ones, and in wide gaps the limits can be too hopeful by 0.7 eV or more."}, "notes": ["A limit is the Fermi level at which the first of these native defects costs nothing, and says nothing of whether a dopant dissolves or is shallow. The growth may be as rich in Br as the element is at 0 K, and isn't limited by the hot gas.", "The remaining notes are on the crystal's structure and ground state.", "The gap in r²SCAN+rVV10 is typically 20 to 30% too narrow, by our tests."], "values": {"host_band_gap_eV": 3.48, "p_type_limit_above_valence_band_eV": null, "n_type_limit_below_conduction_band_eV": null, "growth_for_these_limits": "the one that needs the least gas"}, "structure": {"cell": {"a": 4.011, "b": 7.966, "c": 9.972, "alpha": 83.56, "beta": 83.28, "gamma": 84.32}, "sites": [["N", "2i", 0.0224, 0.2136, 0.7972], ["H", "2i", 0.0359, 0.6003, 0.0653], ["H", "2i", 0.0717, 0.909, 0.6873], ["H", "2i", 0.1689, 0.4154, 0.332], ["H", "2i", 0.1951, 0.5907, 0.7535], ["H", "2i", 0.3896, 0.6125, 0.1505], ["H", "2i", 0.3374, 0.7063, 0.5263], ["Cd", "1a", 0, 0, 0], ["C", "2i", 0.0242, 0.508, 0.7216], ["C", "2i", 0.1151, 0.6182, 0.1634], ["C", "2i", 0.1921, 0.2382, 0.6802], ["C", "2i", 0.264, 0.9472, 0.6072], ["C", "2i", 0.3555, 0.1132, 0.5914], ["C", "2i", 0.409, 0.8349, 0.5164], ["O", "2i", 0.2161, 0.4004, 0.6263], ["Br", "2i", 0.4208, 0.188, 0.1024]], "relaxed_in": "r²SCAN+rVV10", "starting_structure": "a measured one from the Crystallography Open Database"}, "ground_state": {"method": "r²SCAN+rVV10", "program": "our DFT code", "energy_above_hull_meV_per_atom": 217, "magnetic_order": "none"}, "notes_on_the_results": {"notes": ["The limits are from vacancies of N, H, Cd, C, O and Br; the vacancy of a whole C₁₂N₂H₁₂O₂ group; interstitial N, H, Cd, C, O and Br; the antisites N on H, N on Cd, N on C, N on O, N on Br, H on N, H on Cd, H on C, H on O, H on Br, Cd on N, Cd on H, Cd on C, Cd on O, Cd on Br, C on N, C on H, C on Cd, C on O, C on Br, O on N, O on H, O on Cd, O on C, O on Br, Br on N, Br on H, Br on Cd, Br on C and Br on O. Of the sites of H and C, only three each were calculated. Net charges are in brackets, with any spin. The elements' usual charges are no guide here, so each is taken with its electrons paired at growing charges of both signs, up to one that is too great for it, and beyond 4 only as far as its ions' full charges lead. Unpaired electrons are tried where one of those states has a level for them. A listed state needn't be the defect's stable one anywhere in the gap, and at a high charge may include carriers that the host traps beside it. A defect that rebuilds its bonds in a way that wasn't calculated may cost less, which would make a limit too hopeful. No group was calculated as an interstitial. The supercell has 124 atoms, and its images lie 10.7 Å apart. There, at one mean-value k-point, away from Γ, VASP relaxed 638 defect structures with PBEsol, and then, with r²SCAN+rVV10, each defect's best at each charge that it held. A relaxation stops, often at its first step in the second functional, once it is predicted to gain under 4 meV more in the first or 8 meV in the second, and that gain is counted. One that runs out of steps may have up to 50 meV left. The size correction (after Kumagai and Oba) uses a static permittivity of 4.1 to 5.9 by axis.", "Aligned by the mean electrostatic potential, HSE06's valence-band top lies 0.39 eV below r²SCAN+rVV10's, and its conduction-band bottom 0.34 eV above r²SCAN+rVV10's, whose gap is 2.74 eV with the supercell's settings. HSE06 can make a gap this wide too narrow, and both limits too hopeful. In our tests the limits were up to 0.7 eV too hopeful in main-group oxides and nitrides, and the gaps fell shortest in salts, while those of titanates and a tantalate were about right. The chemical potentials are bounded by the crystal's competing phases, calculated in our DFT code with r²SCAN+rVV10 at 0 K, and by H₂, N₂ and O₂ at 1000 K and 1 bar, with free energies from CODATA and the NIST-JANAF tables. Any lower form of its own formula is ignored. These energies put the crystal 217 meV per atom above its competing phases of other formulas, so it is taken as level with them, which narrows the chemical potentials' range or fixes them. No growth is in equilibrium with so unstable a crystal. Its own atoms' chemical potentials are on average 0.22 eV higher than those that are used, and one element's may be many times that, which could shift a limit either way.", "p-type limit: not settled, since the whole cell rearranged around the C₁₂N₂H₁₂O₂ vacancy (2+), which might pin first. The structures that did settle put it at 1.86 eV or more, counted from the valence-band top into the gap. With the Fermi level at that value, interstitial H (+) costs nothing. This is with chemical potentials, counted from the elements at 0 K, of −0.87 eV for N, −0.32 eV for H, −0.38 eV for Cd, 0.00 eV for C, −2.56 eV for O and −1.44 eV for Br, in equilibrium with elemental C, solid CH₄ from the Materials Project, solid H₂O from the Materials Project, solid Cd(NH₃)₂Br₂ (structure by analogy), solid NH₄Br from the Materials Project and solid Cd(OH)Br from our own calculations. By these energies the crystal can't form from H₂, N₂ and O₂ at 1000 K and 1 bar (−0.71 eV for H, −1.03 eV for N and −1.10 eV for O), so the growth that needs the least of those gases is taken, whether or not it is the best. For p-type doping it is usually the worst. The limit depends on how stable solid Cd(NH₃)₂Br₂ and solid Cd(OH)Br really are, for which only a predicted structure was used.", "In that growth, with the Fermi level at the valence-band top, the formation energies, in the order in which the donors would pin it, are −1.86 eV for interstitial H (+), −1.23 eV for the Br vacancy (+), −1.14 eV for O on N (+), −2.03 eV for interstitial Cd (2+), −0.78 eV for N on C (+), −0.77 eV for the N vacancy (+), −0.62 eV for H on O (+), −0.96 eV for Cd on Br (2+, spin 1/2), −0.44 eV for Cd on H (+), −0.43 eV for the H vacancy (+), −1.24 eV for Cd on Br (3+), −0.78 eV for H on N (2+), −0.19 eV for Cd on Br (+), −0.05 eV for Cd on H (2+, spin 1/2), 0.29 eV for Cd on H (3+), 0.10 eV for H on N (+, spin 1/2), 0.41 eV for Cd on N (2+, spin 1/2), 0.34 eV for interstitial Cd (+, spin 1/2), 0.48 eV for H on C (+), 0.51 eV for Cd on N (+), 1.83 eV for Br on N (2+), 1.84 eV for C on H (2+, spin 1/2), 2.11 eV for Cd on C (2+), 2.11 eV for Br on H (2+), 2.42 eV for interstitial C (2+), 1.22 eV for Br on O (+), 2.50 eV for O on C (2+), 2.67 eV for interstitial Br (2+, spin 1/2), 3.01 eV for the C vacancy (2+), 4.58 eV for interstitial N (3+), 1.71 eV for C on N (+, spin 1), 3.54 eV for interstitial N (2+, spin 1/2), 3.64 eV for N on Br (2+, spin 1), 1.84 eV for interstitial Br (+), 1.87 eV for O on H (+), 3.81 eV for N on H (2+), 1.97 eV for O on Br (+), 2.07 eV for Br on N (+, spin 1/2), 2.08 eV for Br on H (+, spin 1/2), 2.13 eV for Cd on C (+, spin 1/2), 4.46 eV for interstitial O (2+), 4.75 eV for C on Cd (2+), 2.39 eV for the C vacancy (+, spin 1/2), 2.40 eV for C on H (+), 2.45 eV for interstitial N (+), 4.94 eV for the Cd vacancy (2+), 2.64 eV for C on O (+, spin 1/2), 2.65 eV for O on C (+, spin 1/2), 8.30 eV for N on Cd (3+), 2.87 eV for N on H (+, spin 1/2), 8.84 eV for Br on C (3+), 3.18 eV for Br on C (+), 3.26 eV for N on Br (+, spin 1/2), 6.96 eV for Br on C (2+, spin 1/2), 3.61 eV for interstitial O (+, spin 1/2), 7.65 eV for N on Cd (2+, spin 1/2), 7.84 eV for O on Cd (2+), 4.19 eV for C on Br (+), 4.64 eV for the Cd vacancy (+, spin 1/2), 5.03 eV for C on Cd (+, spin 1/2), 5.74 eV for Br on Cd (+), 6.95 eV for N on Cd (+) and 7.63 eV for O on Cd (+, spin 1/2). Where a defect costs more at a greater charge, by these energies it never takes that charge with the Fermi level in the gap. For interstitial C (4+), interstitial C (+), a lower form of N on H (2+), N on O (+), N on Br (3+), H on Cd (+), H on Cd (3+), a lower form of H on C (+), a lower form of H on O (+), H on Br (2+), Cd on N (3+), a lower form of Cd on H (3+), a lower form of Cd on C (2+), Cd on C (4+), Cd on O (2+), C on N (2+), C on H (3+), C on Br (3+), C on Br (2+), a lower form of O on H (+), a lower form of O on Cd (2+) and a lower form of Br on C (3+) there is only a rough estimate from PBEsol, by which each would pin the Fermi level later. Interstitial H (+) has 1 N at 1.03 Å.", "n-type limit: not settled, since the atoms didn't settle around one form of N on C (−) and one form of H on C (−), which might pin first. The structures that did settle put it at −0.19 eV or more, counted from the conduction-band bottom into the gap. Only with the Fermi level at that value would N on O (−) cost nothing. This is in the same growth. The limit depends on how stable solid Cd(NH₃)₂Br₂ and solid Cd(OH)Br really are, for which only a predicted structure was used.", "In that growth, with the Fermi level at the conduction-band bottom, the formation energies, in the order in which the acceptors would pin it, are 0.19 eV for N on O (−), 0.82 eV for the Cd vacancy (2−), 0.46 eV for interstitial C (−, spin 1/2), 0.47 eV for C on N (−), 0.51 eV for O on H (−), 0.76 eV for interstitial H (−), 1.72 eV for interstitial C (2−), 0.88 eV for H on C (−), 1.01 eV for N on C (−), 1.38 eV for the H vacancy (−), 1.39 eV for the N vacancy (−), 2.91 eV for C on O (2−), 1.50 eV for O on N (−), 1.54 eV for Br on C (−), 1.64 eV for H on O (−), 1.66 eV for O on Br (−), 3.51 eV for interstitial O (2−), 3.51 eV for N on H (2−), 1.79 eV for H on Cd (−), 2.21 eV for C on O (−, spin 1/2), 4.48 eV for Br on Cd (2−, spin 1/2), 6.94 eV for C on Cd (3−, spin 1/2), 2.37 eV for interstitial N (−), 4.91 eV for N on Cd (2−, spin 1/2), 5.04 eV for O on Cd (2−), 5.17 eV for O on C (2−), 5.21 eV for N on Br (2−), 2.71 eV for the Cd vacancy (−, spin 1/2), 5.48 eV for Cd on C (2−), 2.77 eV for Br on N (−, spin 1/2), 2.79 eV for interstitial Cd (−, spin 1/2), 2.83 eV for N on H (−, spin 1/2), 8.55 eV for C on Br (3−), 3.24 eV for interstitial O (−, spin 1/2), 3.28 eV for Cd on H (−), 3.67 eV for Br on O (−), 3.77 eV for Br on Cd (−), 3.96 eV for O on C (−, spin 1/2), 4.03 eV for Cd on N (−), 4.10 eV for N on Br (−, spin 1/2), 4.65 eV for C on H (−), 4.92 eV for Cd on C (−, spin 1/2), 10.31 eV for the C vacancy (2−), 5.51 eV for C on Br (−, spin 1) and 5.69 eV for N on Cd (−). Where a defect costs more at a greater charge, by these energies it never takes that charge with the Fermi level in the gap. For a lower form of the C vacancy (2−), the C vacancy (−), interstitial Br (−), N on Cd (3−), H on N (2−), a lower form of C on H (−), C on Cd (2−), O on Cd (−), a lower form of O on C (2−) and Br on Cd (3−) there is only a rough estimate from PBEsol, by which each would pin the Fermi level later. N on O (−) has 2 C at 1.32 to 1.46 Å, where O had 2 C at 1.35 to 1.45 Å.", "The N vacancy (3+), the H vacancy (3+), the H vacancy (2+), the Cd vacancy (4+), the Cd vacancy (3+), the C vacancy (4+), the C vacancy (3+), the O vacancy (2+), the O vacancy (+), the Br vacancy (3+), the Br vacancy (2+), the C₁₂N₂H₁₂O₂ vacancy (4+), interstitial H (3+), interstitial H (2+), interstitial Cd (4+), interstitial O (4+), interstitial O (3+), interstitial Br (3+), N on H (4+), N on H (3+), N on Cd (4+), N on C (3+), N on C (2+), N on O (3+), N on O (2+), N on Br (4+), H on N (4+), H on N (3+), H on C (3+), H on C (2+), H on O (3+), H on O (2+), H on Br (4+), H on Br (3+), Cd on N (5+), Cd on O (4+), C on N (3+), C on Cd (4+), C on Cd (3+), C on O (2+), C on Br (5+), O on N (3+), O on N (2+), O on H (3+), O on H (2+), O on Cd (4+), O on Cd (3+), O on C (4+), O on C (3+), O on Br (3+), O on Br (2+), Br on N (4+), Br on N (3+), Br on H (4+), Br on H (3+), Br on Cd (3+), Br on Cd (2+) and Br on O (3+) are left out, since each doesn't hold that charge here, and takes electrons from the valence band or from distant atoms. The N vacancy (3−), the N vacancy (2−), the H vacancy (3−), the H vacancy (2−), the Cd vacancy (4−), the Cd vacancy (3−), the C vacancy (4−), the C vacancy (3−), the O vacancy (2−), the O vacancy (−), the Br vacancy (−), the C₁₂N₂H₁₂O₂ vacancy (2−), the C₁₂N₂H₁₂O₂ vacancy (−), interstitial N (3−), interstitial N (2−), interstitial H (3−), interstitial H (2−), interstitial Cd (2−), interstitial C (4−), interstitial C (3−), interstitial O (4−), interstitial O (3−), interstitial Br (3−), interstitial Br (2−), N on H (4−), N on H (3−), N on Cd (5−), N on Cd (4−), N on C (3−), N on C (2−), N on O (3−), N on O (2−), N on Br (4−), N on Br (3−), H on N (4−), H on N (3−), H on Cd (3−), H on Cd (2−), H on C (3−), H on C (2−), H on O (3−), H on O (2−), H on Br (2−), H on Br (−), Cd on N (3−), Cd on N (2−), Cd on H (3−), Cd on H (2−), Cd on C (4−), Cd on C (3−), Cd on O (2−), Cd on O (−), Cd on Br (−), C on N (3−), C on N (2−), C on H (3−), C on H (2−), C on Cd (4−), C on O (4−), C on O (3−), C on Br (2−), O on N (3−), O on N (2−), O on H (3−), O on H (2−), O on Cd (4−), O on Cd (3−), O on C (4−), O on C (3−), O on Br (3−), O on Br (2−), Br on N (2−), Br on H (2−), Br on H (−), Br on C (3−), Br on C (2−), Br on O (3−) and Br on O (2−) are left out, since each doesn't hold that charge here, and gives electrons to the conduction band or to distant atoms. Whether a defect holds a charge was tested only in PBEsol or r²SCAN, so a state that is left out might be held with the Fermi level between r²SCAN's band edge and HSE06's. One of the runs for each of N on H (4+), N on Br (4+) and N on Cd (3−) gave no usable energy, so a cheaper form may have been missed. A hole or an electron in a wide orbital that is made of a band's own states is taken to move with that band's edge from r²SCAN to HSE06. The formation energies above include that change, which is 0.34 eV for interstitial Cd (+, spin 1/2), 0.78 eV for interstitial O (2+), 0.39 eV for interstitial O (+, spin 1/2), 0.39 eV for interstitial Br (2+, spin 1/2), 0.39 eV for N on Cd (2+, spin 1/2), 0.78 eV for Br on C (3+), 0.69 eV for the N vacancy (−), 0.69 eV for the H vacancy (−), 0.34 eV for interstitial Cd (−, spin 1/2), 0.69 eV for interstitial C (2−), 0.69 eV for H on O (−), 0.69 eV for Cd on N (−), 0.69 eV for Cd on H (−), 0.69 eV for C on Cd (3−, spin 1/2), 0.69 eV for C on Br (3−), 0.69 eV for O on N (−), 0.69 eV for O on C (2−), 0.34 eV for Br on N (−, spin 1/2), 0.34 eV for Br on Cd (2−, spin 1/2) and 0.69 eV for Br on O (−)."]}, "run_times": {"this_property": ["Our DFT code, r²SCAN single point, 2 runs (31 atoms): 7 s (36 k-points) and 19 s (144 k-points) on 16 vCPUs (AMD EPYC).", "Our DFT code, r²SCAN single point with band energies, 3 runs (31 atoms, 36 k-points): from 6 s (bands at 15 k-points) to 15 s (bands at 114 k-points) on 16 vCPUs (AMD EPYC), summing to 30 s.", "Our DFT code, HSE06 single point with band energies (31 atoms, 36 k-points, bands at 2 k-points): 3.4 min on 16 vCPUs (AMD EPYC).", "Our DFT code, r²SCAN single point with band energies (31 atoms, 64 k-points, bands at 4 k-points): 8 s on 16 vCPUs (AMD EPYC).", "Our DFT code, r²SCAN DFPT Γ-point phonons, permittivity and Born charges with their ground state (31 atoms, 56 k-points, further k-points of its own for the field's response): 85 s on 16 vCPUs (AMD EPYC).", "pydefect, finite-size charge corrections, 749 runs: 2 to 5 s each on 4 vCPUs, summing to 32 min.", "Our DFT code, r²SCAN DFPT permittivity and Born charges with their ground state (31 atoms, 56 k-points, further k-points of its own for the field's response): 19 s on 16 vCPUs (AMD EPYC).", "Our DFT code, RPA@r²SCAN dielectric matrix at one q-point with its ground state (31 atoms, 2 k-points, 1,307 empty bands, 150 eV screening cutoff): 36 s on 16 vCPUs (Intel Xeon).", "Our DFT code, DD-RSH-CAM single point (31 atoms, 36 k-points): 3.0 min on 16 vCPUs (Intel Xeon).", "Our DFT code, DD-RSH-CAM's screened stand-in single point with band energies (31 atoms, 36 k-points, bands at 2 k-points): 3.9 min on 16 vCPUs (Intel Xeon).", "Its runs, timed or not, include those on the perfect crystal, and any on an element, but not those behind its hull of competing phases."]}}